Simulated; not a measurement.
{"formula": "BaHo2ZnO5", "space_group": "Pnma", "property": "the electronic and static permittivities, Born charges and optical vibrations at Γ", "method": {"name": "the dielectric response, starting from the crystal as relaxed in RPBE", "program": "our DFT code", "run_in": "RPBE", "as_run": ["Our DFT code calculated the response to a field and the vibrations at Γ by perturbation theory in RPBE, for the relaxed crystal."], "by_quantity": ["birefringence: RPBE, of the electrons alone, at long wavelengths; in size", "refractive index: RPBE, of the electrons alone, at long wavelengths"], "in_general": "Perturbation theory gives the electronic permittivity and, except in most magnets, the Born charges. Where it can't take the ground state's functional, another stands in. Harmonic vibrations give the ions' part. Against measurements, r²SCAN's electronic permittivity was typically 5% off (HSE06's 2%), at worst 31% high or 66% low, and the top frequency 3%. Across 120 crystals, r²SCAN's static permittivity was typically 4% off below 20, and 21% above. Our DFT code gives the electrons' response and force constants. A repeat uses VASP. Our own scripts take slopes where runs give only forces or Berry phases, impose symmetry and sum rules, find the modes, and apply Gonze and Lee's formulas.", "caveats": ["Our PAW files hold the 4f electrons of Ho in the core, as those of a trivalent ion, so its 4f moments and levels are left out unless a method treats that shell by name."]}, "notes": ["Our DFT code calculated the response to a field and the vibrations at Γ by perturbation theory in RPBE, for the relaxed crystal."], "values": {"electronic_permittivity": 4.49, "static_permittivity": 25.9, "refractive_index": 2.119, "birefringence": 0.022, "lowest_optical_vibration_at_Γ_in_cm⁻¹": 43, "highest_vibration_at_Γ_without_the_longitudinal_shift_in_cm⁻¹": 561, "highest_vibration_at_Γ_with_the_longitudinal_shift_in_cm⁻¹": 561}, "structure": {"cell": {"a": 12.489, "b": 5.781, "c": 7.195}, "sites": [["Ba", "4c", 0.1023, 0.25, 0.0772], ["Ho", "4c", 0.2083, 0.25, 0.6172], ["Ho", "4c", 0.4257, 0.25, 0.8995], ["Zn", "4c", 0.3508, 0.25, 0.3081], ["O", "4c", 0.4003, 0.25, 0.5746], ["O", "8d", 0.0668, 0.5009, 0.6605], ["O", "8d", 0.2246, 0, 0.3574]], "relaxed_in": "RPBE", "starting_structure": "a measured one from the Crystallography Open Database"}, "notes_on_the_results": {"notes": ["Electronic permittivity ε∞, with the ions held: 4.52 along a, 4.51 along b and 4.43 along c, with a mean of 4.49. Well below the gap and above the vibrations, the mean gives a refractive index of 2.119, and the birefringence is 0.022.", "Born charges in e, as means over directions, with their range over an element's sites: Ba +2.81, Ho +3.68 to +3.84, Zn +2.10, O −2.52 to −2.45.", "Static permittivity, with the ions free and the cell held: 23.9 along a, 29.5 along b and 24.2 along c, with a mean of 25.9. Of the 21.4 that the ions add to the mean, 2.42 comes from the vibration at 183 cm⁻¹ (kinetic energy 73% O and 27% Zn), 2.35 from that at 79 cm⁻¹ (43% O, 43% Ba and 14% Ho) and 2.32 from that at 240 cm⁻¹ (73% O, 15% Ho and 12% Zn). The lowest vibration that adds 0.1 or more is at 59 cm⁻¹ (68% Ba and 28% Ho), and adds 0.43. The polar vibrations' mean frequency, weighted by what each adds and taken over inverse squares, is 126 cm⁻¹.", "Optical vibrations at Γ, without the longitudinal shift, run from 43 to 561 cm⁻¹, and number 105. The lowest one's kinetic energy is 52% Ho, 24% O and 16% Ba, and the highest one's 99% O. With the field that a long polar wave brings, the polar vibrations reach 560 cm⁻¹ at most, so the highest frequency is still the 561 of one that isn't polar."]}, "run_times": {"this_calculation": ["Our DFT code, RPBE DFPT Γ-point phonons, permittivity and Born charges with their ground state (36 atoms, 16 k-points, 72-point k-mesh for the field's response in a reduced basis): 21 min on 16 vCPUs (Intel Xeon)."]}}